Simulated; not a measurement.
{"material": "Ba₀.₅Pb₀.₅GeO₃/Ba₀.₅Sr₀.₅TiO₃ on Ba₀.₅Sr₀.₅TiO₃(001)", "family": "junctions of perovskite oxides", "design": {"substrate": "Ba0.5Sr0.5TiO3", "face": "001", "first": "Ba0.5Pb0.5GeO3", "second": "Ba0.5Sr0.5TiO3"}, "method": "PAW at 520 eV. Each layer is relaxed in r²SCAN as a strained bulk crystal. Its band edges are those of a dielectric-dependent hybrid, which is PBE0 with its share of exact exchange set once to the inverse of the layer's electronic permittivity in r²SCAN. r²SCAN adds the shifts from a finer k-mesh and from spin–orbit coupling. The potentials at the atoms of an r²SCAN superlattice line up the two layers, whose middles are held while the interfaces relax, and the barriers are the mean of its two interfaces'.", "check_against_measurements": {"summary": "The barrier for holes was compared with five measured junctions (Schafranek et al., 2011; Treske et al., 2015; Baniecki et al., 2017; Kim et al., 2019; Hoffmann et al., 2026), which are too few for a verdict. Two of the five are photoemission values that their authors think 0.3 and 0.4 eV too small, and two more junctions were left out since laboratories disagree. Its mean error was 0.58 eV in a value, more than the measured values' mean size of 0.34 eV, and 0.43 eV in a change between two junctions, which beats predicting no change (0.73 eV) only through one of the five. Two barriers calculated as 1.1 eV were measured as 0.16 and 0.30 eV, and one calculated as −0.54 eV as 0.15 eV. HSE06, which hadn't been chosen beforehand, did better on the same five, with 0.37 eV in a value and 0.16 eV in a change. The barrier for electrons did worse than predicting no change, with a mean error of 1.2 eV on six junctions, whose values were derived from valence offsets and gaps, or from tunnelling fits that their authors call underestimates (Kim et al., 2017 and 2019; Cho et al., 2021). Alloys and the gaps are unchecked.", "properties": {"barrier for holes": {"bar": "missed, with too few cases, an error in a change of 0.43 eV, against a bar of 0.35 and 0.73 for predicting no change, and an error in a value of 0.58 eV, against a bar of 0.17", "least_change_taken_as_resolved": "0.75 eV"}}, "failed": {"barrier for electrons": "an error in a change of 0.83 eV, against a bar of 0.13 and 0.27 for predicting no change"}}, "no_result": "A layer has next to no gap in r²SCAN, so it has no permittivity to set the hybrid by.", "run_times": ["r²SCAN relaxation of a strained layer in the DFT code, 4 runs (20 atoms): 30 to 50 s each on 16 vCPUs (Intel Xeon).", "r²SCAN bands and permittivity of a strained layer in the DFT code, with no result: 16 s on 16 vCPUs (Intel Xeon).", "r²SCAN bands and permittivity of a strained layer in the DFT code (20 atoms): 57 s on 16 vCPUs (AMD EPYC).", "r²SCAN relaxation of the superlattice (120 atoms): 313 s on 16 vCPUs (Intel Xeon)."]}